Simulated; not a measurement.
{"formula": "WAl4", "space_group": "Cm", "property": "relaxed structure and ground state", "method": {"name": "r²SCAN0", "program": "dft", "in_general": "The crystal is relaxed with density functional theory in a plane-wave PAW code, using r²SCAN0, a hybrid of r²SCAN with a quarter of exact exchange, with spin. DFT starts from a learned potential's guess (PET-MAD or PET-OMat) where that lies near the starting structure, and from the starting structure too where the guess goes far. A few collinear magnetic orders are tried wherever a moment survives, and the relaxation keeps the starting symmetry unless such an order lowers it. All this is at 0 K, for perfectly ordered crystals, without zero-point energy, spin–orbit coupling, a Hubbard U or long-range dispersion forces. Here r²SCAN relaxes each crystal first and searches its magnetic orders. r²SCAN0 then relaxes it again on a coarser k-mesh, and its energy is corrected to the usual mesh by the change that r²SCAN shows between the two. In HSE06, where we tested it, that leaves an error of about 2 meV per atom in an insulator, and up to 20 in a metal. Where both functionals give a crystal no moments and a gap of over 0.15 eV, and r²SCAN shows that the coarser mesh displaces its structure, that is corrected in the same way."}, "notes": ["r²SCAN0 began from r²SCAN's result, and ran on a coarser k-mesh. Its energy is corrected to the usual mesh by the change that r²SCAN shows between the two, which in a metal leaves it uncertain by 5 to 20 meV per atom."], "values": {"volume_Å3_per_atom": 15.69, "density_g_per_cm3": 6.17, "formation_energy_eV_per_atom": -0.213, "band_gap_eV": 0.0, "magnetic_order": "ferromagnetic", "net_spin_moment_μB_per_formula_unit": 0.2, "largest_atomic_spin_moment_μB": 0.12}, "structure": {"cell": {"a": 5.221, "b": 17.644, "c": 5.185, "beta": 99.64}, "sites": [["W", "2a", 0, 0, 0], ["W", "4b", 0.1561, 0.363, 0.6605], ["Al", "2a", 0.4857, 0, 0.8394], ["Al", "2a", 0.8418, 0, 0.4794], ["Al", "4b", 0.1707, 0.1175, 0.7749], ["Al", "4b", 0.2956, 0.2345, 0.4121], ["Al", "4b", 0.311, 0.3761, 0.1823], ["Al", "4b", 0.3326, 0.0772, 0.3016], ["Al", "4b", 0.4637, 0.2497, 0.9187]], "relaxed_in": "r²SCAN0", "starting_structure": "a calculated one from the Materials Project", "before_relaxation": {"space_group": "Cm", "cell": {"a": 5.238, "b": 17.684, "c": 5.199, "beta": 99.7}, "sites": [["W", "2a", 0, 0, 0], ["W", "4b", 0.1607, 0.3634, 0.6632], ["Al", "2a", 0.486, 0, 0.8409], ["Al", "2a", 0.8436, 0, 0.4792], ["Al", "4b", 0.1753, 0.1183, 0.7773], ["Al", "4b", 0.2987, 0.2342, 0.4128], ["Al", "4b", 0.3148, 0.3754, 0.1868], ["Al", "4b", 0.3345, 0.077, 0.3039], ["Al", "4b", 0.4672, 0.2497, 0.9216]]}}, "notes_on_the_results": {"notes": ["Relaxed WAl₄: space group Cm, 15 atoms in the primitive cell, 15.69 Å³ per atom, 6.17 g/cm³", "Neighbours: W1 has 10 Al at 2.53 to 2.80 Å and 2 W at 3.33 Å. W2 has 11 Al at 2.53 to 2.82 Å and 1 W at 3.33 Å. Al1 and Al2 have 9 Al at 2.63 to 3.17 Å and 4 W at 2.67 to 2.82 Å. Al3 has 3 W (1 at 2.61, 1 at 2.67 and 1 at 2.72 Å) and 8 Al at 2.63 to 3.05 Å. Al4 has 9 Al at 2.64 to 3.26 Å and 2 W at 2.71 and 2.76 Å. Al5 has 3 W (1 at 2.64, 1 at 2.70 and 1 at 2.74 Å) and 10 Al at 2.66 to 3.32 Å. Al6 has 2 W at 2.53 Å and 10 Al at 2.72 to 3.17 Å [distorted icosahedron]. Al7 has 9 Al at 2.61 to 3.04 Å and 2 W at 2.68 and 2.77 Å.", "Formation energy: −0.213 eV per atom, from bcc W (space group Im-3m) and fcc Al (space group Fm-3m).", "Magnetism: ferromagnetic, with a net moment of 0.20 μB per formula unit (μ₀M = 0.030 T). The moments within atomic spheres, whose radii are about 0.4 of each atom's shortest bond and so grow with it, are W1 0.10, W2 0.12 μB. r²SCAN gives smaller moments or none. These came from a start with parallel high spins in r²SCAN0, which ended 2 meV per atom below its run from r²SCAN's state, before any atom moved. Opposed spins of that size weren't tried, so they may lie lower.", "r²SCAN had relaxed the crystal to 15.85 Å³ per atom.", "Band gap (r²SCAN0): none, so it is a metal."]}, "run_times": {"this_calculation": ["r²SCAN single point, 8 runs (15 atoms): from 17 s (162 k-points, light settings) to 25 s (60 k-points, spin-polarised) on 4 vCPUs (AMD EPYC), summing to 2.7 min.", "r²SCAN single point, 11 runs: from 9 s (15 atoms, 162 k-points, spin-polarised, light settings) to 77 s (15 atoms, 400 k-points, spin-polarised) on 16 vCPUs, summing to 5.0 min.", "r²SCAN relaxation (15 atoms, 216 k-points, 6 steps): 12 s on 16 vCPUs (AMD EPYC).", "r²SCAN0 single point, 3 runs (15 atoms, 60 k-points): from 4.8 min to 18 min (spin-polarised) on 16 vCPUs (Intel Xeon), summing to 35 min.", "r²SCAN0 relaxation, 2 runs (15 atoms, 60 k-points, 5 steps): 12 min and 37 min (spin-polarised) on 16 vCPUs (Intel Xeon).", "Together these used 24 vCPU-hours."]}}